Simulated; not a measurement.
{"formula": "Li3PO4", "space_group": "Pmn2_1", "property": "point defect", "of": {"defect": "S on O's site", "site": ["O", "4b", 0.2082, 0.6865, 0.4026]}, "method": {"name": "HSE06 supercell at one k-point, with the atoms held where r²SCAN left them after a search in PBEsol, and corrected for its size", "program": "VASP 6.6.1, with our DFT code for the band gap and the permittivities, and pydefect 0.10.1 for the correction"}, "notes": ["An electron that might trap itself beside it wasn't sought. Only the nearest neighbours are listed, so longer bonds may be left out.", "The remaining notes are on the crystal's structure and ground state.", "The gap in r²SCAN is typically 20 to 30% too narrow, by our tests."], "caution": "Some of these results are doubtful; see the notes after them.", "structure": {"cell": {"a": 6.086, "b": 5.213, "c": 4.83}, "sites": [["Li", "2a", 0, 0.1581, 0], ["Li", "4b", 0.2473, 0.3272, 0.5009], ["P", "2a", 0, 0.8254, 0.509], ["O", "2a", 0, 0.1065, 0.4072], ["O", "2a", 0, 0.8198, 0.8285], ["O", "4b", 0.2082, 0.6865, 0.4026]], "relaxed_in": "r²SCAN", "starting_structure": "a measured one from the Crystallography Open Database"}, "values": {"host_band_gap_eV": 8.01, "stable_charges": [1, 0, -2], "transition_levels": [{"charges": "+1/0", "above_valence_band_eV": 1.24, "below_conduction_band_eV": 6.77}, {"charges": "0/-2", "above_valence_band_eV": 7.67, "below_conduction_band_eV": 0.34}]}, "ground_state": {"method": "r²SCAN", "program": "our DFT code", "energy_above_hull_meV_per_atom": 0, "magnetic_order": "none"}, "notes_on_the_results": {"notes": ["Charges from +2 to −2 were calculated, in a supercell of 128 atoms whose images lie 11.4 Å apart. There, at one mean-value k-point, away from Γ, VASP relaxed 20 defect structures with PBEsol, and then, with r²SCAN, the best at each charge that the defect held. A relaxation stops, often at its first step in the second functional, once it is predicted to gain under 4 meV more in the first or 8 meV in the second, and that gain is counted. One that runs out of steps may have up to 50 meV left. The size correction (after Kumagai and Oba) uses a static permittivity of 5.0 to 5.7 by axis. Of three sites it is on the one that is lowest at a charge of 0, by 0.10 and 0.40 eV in PBEsol. Its other charges were started only there, and on another site its levels may differ.", "VASP then ran HSE06 on five of the defect's structures and on the perfect cell, with the atoms held. Those are the states that were stable in r²SCAN or might become so, and the hybrid hasn't tested any other charge. The valence-band top is the perfect cell's highest level, moved by r²SCAN's step from its k-point to the true top, and the gap of 8.0 eV is HSE06's by our DFT code.", "As the Fermi level rises through the gap, the defect's charge goes from +1 to 0, then −2. (+1/0) lies 1.24 eV above the valence-band top and 6.77 eV below the conduction-band bottom. (0/−2) lies 7.67 eV above the valence-band top and 0.34 eV below the conduction-band bottom. It takes more than one electron at once (negative U), and there the charge −1 lies 0.49 eV higher.", "Counting from the valence-band top, the study from r²SCAN's energies, in the same gap, has (+2/+1) at 0.02 eV; (+1/0) at 1.39 eV; (0/−2) at 7.68 eV.", "At a charge of 0, it has 1 P at 2.01 Å and 3 Li at 2.22 to 2.29 Å, where O had 1 P at 1.55 Å and 3 Li at 1.95 to 2.01 Å, and lies 0.3 Å off the site. At a charge of +1, with one unpaired electron and 70% of the atoms' spin on one S, it has 1 P at 2.08 Å and 3 Li at 2.28 to 2.54 Å, where O had 1 P at 1.55 Å and 3 Li at 1.95 to 2.01 Å, and lies 0.3 Å off the site. At a charge of −2, it has 5 Li at 2.07 to 2.32 Å, where O had 1 P at 1.55 Å and 3 Li at 1.95 to 2.01 Å (of which 1 P is now 2.86 Å away), and lies 1.3 Å off the site, and 2 Li atoms have moved 0.7 Å off their sites.", "HSE06 often makes so wide a gap too narrow, by a few tenths of an eV or, in the widest, by over 2 eV, so levels may lie further from one edge or both than is given, and one just inside the true gap may be missed."], "on_the_method": {"known_error": "This sort of defect wasn't checked systematically, but donors' levels deeper than 0.1 eV were 0.3 eV from measured ones on average, and anion vacancies' 0.5 eV."}}, "run_times": {"this_property": ["Our DFT code, r²SCAN single point (16 atoms, 72 k-points): 5 s on 4 vCPUs (AMD EPYC 9R45).", "Our DFT code, HSE06 single point with band energies (16 atoms, 36 k-points, bands at 4 k-points): 35 s on 16 vCPUs (AMD EPYC).", "Our DFT code, r²SCAN single point with band energies (16 atoms, 108 k-points, bands at 4 k-points): 9 s on 4 vCPUs (AMD EPYC).", "Our DFT code, r²SCAN DFPT Γ-point phonons, permittivity and Born charges with their ground state (16 atoms, 72 k-points, further k-points of its own for the field's response): 23 s on 16 vCPUs (AMD EPYC).", "pydefect, finite-size charge corrections, 22 runs: 2 to 3 s each on 4 vCPUs, summing to 49 s.", "Its runs, timed or not, include those on the perfect crystal, and the semilocal search for the defect's structures."]}}